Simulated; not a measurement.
{"formula": "K2LiAlH6", "space_group": "R-3m", "property": "point defect", "of": {"defect": "K on Li's site"}, "method": {"name": "r²SCAN supercell at one k-point, searched from several starting structures in PBEsol, corrected for its size, and set against HSE06's band edges", "program": "VASP 6.6.1, with our DFT code for the band edges and the permittivity, and pydefect 0.10.1 for the correction"}, "notes": ["Charges from +2 to −2 were calculated, in a supercell of 60 atoms whose images lie 9.6 Å apart. There, at one mean-value k-point, away from Γ, VASP relaxed 19 defect structures with PBEsol, and then, with r²SCAN, the best at each charge that the defect held. A relaxation stops, often at its first step in the second functional, once it is predicted to gain under 4 meV more in the first or 8 meV in the second, and that gain is counted. One that runs out of steps may have up to 50 meV left. The size correction (after Kumagai and Oba) uses a static permittivity of 7.5 to 8.3 by axis.", "The remaining notes are on the crystal's structure and ground state.", "The gap in r²SCAN is typically 20 to 30% too narrow, by our tests."], "caution": "Some of these results are doubtful; see the notes after them.", "values": {"host_band_gap_eV": 3.69, "stable_charges": [2, 0], "transition_levels": [{"charges": "+2/0", "above_valence_band_eV": 0.85, "below_conduction_band_eV": 2.84}], "formation_energy_with_fermi_level_at_valence_band_top_eV": {"+2": -0.34, "0": 1.36, "-1": 5.94}, "formation_energy_with_fermi_level_in_mid_gap_eV": 1.36, "growth_for_these_energies": {"chemical_potentials_from_elements_at_0_K_eV": {"K": -0.06, "Li": -0.41}, "in_equilibrium_with": ["solid LiH from the Materials Project", "solid K₂Al₃ (structure by analogy)", "solid KH from the Materials Project"]}}, "structure": {"cell": {"a": 5.564, "c": 27.142}, "sites": [["K", "6c", 0, 0, 0.127], ["K", "6c", 0, 0, 0.2863], ["Li", "6c", 0, 0, 0.4075], ["Al", "3a", 0, 0, 0], ["Al", "3b", 0, 0, 0.5], ["H", "18h", 0.1445, 0.8555, 0.4608], ["H", "18h", 0.1512, 0.8488, 0.0372]], "relaxed_in": "r²SCAN", "starting_structure": "a calculated one from the Materials Project"}, "ground_state": {"method": "r²SCAN", "program": "our DFT code", "energy_above_hull_meV_per_atom": 0, "magnetic_order": "none"}, "notes_on_the_results": {"notes": ["Aligned by the mean electrostatic potential, HSE06's valence-band top lies 0.38 eV below r²SCAN's, and its conduction-band bottom 0.06 eV above r²SCAN's, whose gap is 3.25 eV with the supercell's settings. Unless it is said below, a deep level stays put while those edges move, so its depth changes by that edge's shift.", "The level (+2/0) takes more than one electron at once (negative U), and there the charge +1 lies 0.46 eV higher with its hole self-trapped (and its self-interaction taken out).", "At a charge of 0, it has 6 H at 2.22 to 2.52 Å, where Li had 6 H at 2.01 Å, and lies 0.4 Å off the site. At a charge of +2, it has 3 H at 2.23 to 2.28 Å, where Li had 6 H at 2.01 Å (of which 3 H are now 2.73 to 3.49 Å away), and lies 1.3 Å off the site, and one H atom has moved 2.8 Å off its site, and two H have formed a bond of 0.76 Å.", "By these energies the crystal can't form from H₂ at 1000 K and 1 bar (−0.71 eV for H), so the growth that needs the least of that gas is taken, whether or not it is the best.", "The following capture's numbers are only for information, and aren't settled, since one of its two states is never stable. At a charge of +1 the defect can capture an electron from the conduction-band bottom, which frees 3.30 eV. The atoms then move, by 3.9 amu^½ Å in mass-weighted distance, and give 1.97 eV to phonons, so the emission peaks at 1.33 eV. Of that relaxation, 0.37 eV is the correction for the cell's size, mostly for the ions' polarisation beyond it. The motion and its forces are only those within the cell. By the forces that set off that motion, the phonons' mean energy is 118 meV, and so the Huang–Rhys factor is 17. That makes the band 1.14 eV wide at half its height in the cold, and 1.15 eV at 300 K. The two states' parabolas cross 0.22 eV up, which is the classical barrier to capture without light. Any error in HSE06's gap passes into these energies. This capture is at the level (+1/0), 0.39 eV above the valence-band top and 3.30 eV below the conduction-band bottom. That isn't among the levels above, since the state at a charge of +1 misses being stable by 0.46 eV where it comes nearest. In that state the hole traps itself. It is shared by two H, which close from 2.36 to 1.40 Å and hold 26% and 23% of its orbital.", "With the Fermi level at the valence-band top, the formation energy is 0.97 eV at a charge of +1 and 10.88 eV at −2. By these runs those charges are never stable, and in a larger cell the defect may not keep −2.", "With the Fermi level less than 0.17 eV above the valence-band top its energy is below zero, so it would form until it had pushed the Fermi level back.", "At a charge of −1, where it isn't stable, the last carriers may be the band's own, which only so small a cell holds near the defect. An electron that might trap itself beside it wasn't sought. This K has no valence electron left to give once the defect's charge is 0, so at +2 the further holes are on the host's atoms. Only the nearest neighbours are listed, so longer bonds may be left out. HSE06 often makes so wide a gap too narrow, by a few tenths of an eV or, in the widest, by over 2 eV, so levels may lie further from one edge or both than is given, and one just inside the true gap may be missed. The edges' error also passes into the formation energies of charged states, and of those with a shallow or localised carrier."], "on_the_method": {"known_error": "This sort of defect wasn't checked systematically, but donors' levels deeper than 0.1 eV were 0.4 eV from measured ones on average, and anion vacancies' 0.6 eV; formation energies were 0.5 eV off for Schottky and Frenkel pairs, nearly all in halides, and a like calculation of neutral oxygen vacancies was 0.8 eV off."}}, "run_times": {"this_property": ["Our DFT code, r²SCAN single point (20 atoms, 32 k-points): 5 s on 4 vCPUs (AMD EPYC).", "Our DFT code, HSE06 single point with band energies (20 atoms, 25 k-points, bands at 1 k-point): 47 s on 16 vCPUs (AMD EPYC).", "Our DFT code, r²SCAN single point with band energies (20 atoms, 108 k-points, bands at 4 k-points): 7 s on 4 vCPUs (AMD EPYC).", "Our DFT code, r²SCAN DFPT Γ-point phonons, permittivity and Born charges with their ground state (20 atoms, 32 k-points, further k-points of its own for the field's response): 18 s on 16 vCPUs (AMD EPYC).", "pydefect, finite-size charge corrections, 25 runs: 2 to 4 s each on 4 vCPUs, summing to 62 s.", "Its runs, timed or not, include those on the perfect crystal, and any on an element, but not those behind its hull of competing phases."]}}